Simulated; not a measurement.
{"formula": "GdTaSi", "space_group": "P4/nmm", "property": "electric field gradients and quadrupole couplings", "method": {"name": "r²SCAN", "program": "dft", "known_error": "In our tests on 74 crystals, none a known magnet or with a U, 83 quadrupole couplings lay typically 10% from the measured ones, but small ones can be far off, and in four salts with nearly degenerate d orbitals Fe's Mössbauer splittings were mostly 1.6 to 3 times too large."}, "notes": ["The gradients are for atoms at rest. Vzz is the tensor's principal value of largest size. A coupling is the size of eQVzz/h, for the isotope's tabulated quadrupole moment Q (Stone, IAEA, INDC(NDS)-0833, 2021).", "Spin–orbit coupling is left out, which can move the gradients at and beside Gd and Ta. In our tests it moved some heavy elements' by next to nothing, and Bi's in Bi₂Se₃ by over half.", "The gradient at Gd is less sure than the known error says: in our tests on three metals, Gd's was 0.4 to 1.6 times the measured one.", "The gradients are those of the magnetic state, whose order, uneven filling of the orbitals or slight distortion can give a site a gradient or an asymmetry that the structure's symmetry forbids. Where it makes a site's atoms differ, the largest is given. An NQR line leaves out the hyperfine field of that order, which would split it.", "The remaining notes are on the crystal's structure and ground state.", "r²SCAN can choose the wrong magnetic order in a metal."], "caution": "Some of these results are doubtful; see the notes after them.", "structure": {"origin_choice": 2, "cell": {"a": 3.985, "c": 7.942}, "sites": [["Gd", "2c", 0.25, 0.25, 0.3549], ["Ta", "2a", 0.75, 0.25, 0], ["Si", "2c", 0.25, 0.25, 0.7696]], "relaxed_in": "r²SCAN", "starting_structure": "a calculated one from the Alexandria database"}, "values": {"sites": {"Gd": {"Vzz_1e21_V_per_m2": -8.04, "asymmetry": 0.0, "Vzz_axis": "along c (towards a neighbouring Si)", "isotope": "155Gd", "quadrupole_coupling_size_MHz": 247, "highest_NQR_line_MHz": 124}, "Ta": {"Vzz_1e21_V_per_m2": 3.37, "asymmetry": 0.0, "isotope": "181Ta", "quadrupole_coupling_size_MHz": 259, "highest_NQR_line_MHz": 55.4}, "Si": {"Vzz_1e21_V_per_m2": -0.23, "asymmetry": 0.0}}}, "ground_state": {"method": "r²SCAN", "program": "dft", "energy_above_hull_meV_per_atom": 0, "magnetic_order": "ferromagnetic"}, "notes_on_the_results": {"notes": ["At Ta and Si, a coarser mesh of k-points may change the gradient by up to a quarter, or by 0.04 × 10²¹ V/m² where it is small."]}, "run_times": {"this_property": ["r²SCAN single point with electric field gradients, 2 runs (6 atoms, spin-polarised): 36 s (1,440 k-points) and 60 s (3,150 k-points) on 16 vCPUs (Intel Xeon)."]}}